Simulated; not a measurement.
{"series": "Permittivity and gap: anatase TiO₂ with n times 1 Zr for Ti, with its cations in a quasi-random order, stress-free", "what_changes": "the share", "about": "These values are gathered from the members' own records, and the series may have further members that aren't given here. A pair of members is compared in the methods that have both. The methods disagree on it if two put it in opposite orders, each by more than any stated margin, and it's otherwise too close to tell if one is within that margin. Signs are counted likewise. A percentage is null where the mean size is within the margin. Agreement between methods doesn't show that they're right.", "quantities": [{"quantity": "1000 over the mean static permittivity", "methods_and_checks": [{"for": ["n = 0"], "about": "DFT in VASP at 0 K, in small ordered cells, from structures that the learned potential PET-MAD proposed. Each functional has its own relaxations. A ferroelectric cell's permittivity is that of one frozen domain. So a dopant or strain that makes it more polar can lower it here, and yet raise it at room temperature, by bringing the Curie point nearer. No such permittivity has a check against measurements. Of the checks against measurements that bear on such cells, r²SCAN+rVV10 passed 1 and missed 2, as the members' records say."}, {"for": ["n = 1 in 16 formula units, Ti₁₅ZrO₃₂", "n = 1 in 8 formula units, Ti₇ZrO₁₆", "n = 2 in 8 formula units, Ti₆Zr₂O₁₆", "n = 3 in 8 formula units, Ti₅Zr₃O₁₆", "n = 4 in 8 formula units, Ti₄Zr₄O₁₆", "n = 5 in 8 formula units, Ti₃Zr₅O₁₆", "n = 6 in 8 formula units, Ti₂Zr₆O₁₆"], "about": "DFT in VASP at 0 K, in small ordered cells, from structures that the learned potential PET-MAD proposed. Each functional has its own relaxations. A ferroelectric cell's permittivity is that of one frozen domain. So a dopant or strain that makes it more polar can lower it here, and yet raise it at room temperature, by bringing the Curie point nearer. No such permittivity has a check against measurements. Of the checks against measurements that bear on such cells, r²SCAN+rVV10 passed 1 and missed 3, as the members' records say. It missed the check of changes with doping and alloying. A doped cell is one arrangement in one shape of cell, either of which can decide the sign of a change."}], "members": [{"member": "n = 0", "r²SCAN+rVV10": 21.0, "PBEsol": 19.3, "LDA": 22.4}, {"member": "n = 1 in 16 formula units, Ti₁₅ZrO₃₂", "r²SCAN+rVV10": 19.5, "PBEsol": 17.5, "LDA": 21.4}, {"member": "n = 1 in 8 formula units, Ti₇ZrO₁₆", "r²SCAN+rVV10": 16.3, "PBEsol": 13.9, "LDA": 19.8}, {"member": "n = 2 in 8 formula units, Ti₆Zr₂O₁₆", "note": "Its own record lists a doubt.", "r²SCAN+rVV10": 19.7, "PBEsol": 18.0, "LDA": 20.2}, {"member": "n = 3 in 8 formula units, Ti₅Zr₃O₁₆", "note": "By formal charges, its ions' shifts give a polarisation in µC/cm² of 1.7 in r²SCAN+rVV10, 2 in PBEsol and 0.7 in the LDA. Its own record lists a doubt.", "r²SCAN+rVV10": 11.4, "PBEsol": 11.9, "LDA": 15.1}, {"member": "n = 4 in 8 formula units, Ti₄Zr₄O₁₆", "note": "As the cell repeats, its added Zr atoms form endless sheets of sites under 4 Å apart. By formal charges, its ions' shifts give a polarisation in µC/cm² of 3.3 in r²SCAN+rVV10, 3.6 in PBEsol and 0.5 in the LDA. Its own record lists a doubt.", "r²SCAN+rVV10": 25.3, "PBEsol": 25.5, "LDA": 14.7}, {"member": "n = 5 in 8 formula units, Ti₃Zr₅O₁₆", "r²SCAN+rVV10": 41.0, "PBEsol": 39.5, "LDA": 43.8}, {"member": "n = 6 in 8 formula units, Ti₂Zr₆O₁₆", "r²SCAN+rVV10": 44.9, "PBEsol": 42.9, "LDA": 48.7}], "agreement": {"margin": 0.5, "all methods": {"on_each_member's_sign": {"agree": 8, "disagree": 0}, "on_each_pair's_order": {"agree": 21, "disagree": 4, "too_close_to_tell": 3}}, "PBEsol against r²SCAN+rVV10": {"on_each_member's_sign": {"agree": 8, "disagree": 0}, "on_each_pair's_order": {"agree": 27, "disagree": 0, "too_close_to_tell": 1}, "mean_difference": -1.32, "mean_absolute_difference_as_percent_of_the_mean_size": 6.0, "mean_absolute_difference_in_changes_between_members_as_percent_of_their_mean_size": 8.7}, "LDA against r²SCAN+rVV10": {"on_each_member's_sign": {"agree": 8, "disagree": 0}, "on_each_pair's_order": {"agree": 21, "disagree": 4, "too_close_to_tell": 3}, "mean_difference": 0.875, "mean_absolute_difference_as_percent_of_the_mean_size": 14.2, "mean_absolute_difference_in_changes_between_members_as_percent_of_their_mean_size": 32.9}}}, {"quantity": "the permittivity between fields of ±1 MV/cm along the most polarisable axis", "methods_and_checks": [{"for": ["n = 0"], "about": "DFT in VASP at 0 K, in small ordered cells, from structures that the learned potential PET-MAD proposed. Each functional has its own relaxations. Of the checks against measurements that bear on such cells, r²SCAN+rVV10 passed none and missed 1, as the members' records say."}, {"for": ["n = 1 in 16 formula units, Ti₁₅ZrO₃₂", "n = 1 in 8 formula units, Ti₇ZrO₁₆", "n = 2 in 8 formula units, Ti₆Zr₂O₁₆", "n = 3 in 8 formula units, Ti₅Zr₃O₁₆", "n = 4 in 8 formula units, Ti₄Zr₄O₁₆", "n = 5 in 8 formula units, Ti₃Zr₅O₁₆", "n = 6 in 8 formula units, Ti₂Zr₆O₁₆"], "about": "DFT in VASP at 0 K, in small ordered cells, from structures that the learned potential PET-MAD proposed. Each functional has its own relaxations. Of the checks against measurements that bear on such cells, r²SCAN+rVV10 passed none and missed 1, as the members' records say. A doped cell is one arrangement in one shape of cell, either of which can decide the sign of a change."}], "members": [{"member": "n = 0", "r²SCAN+rVV10": 57.3, "PBEsol": 62.6, "LDA": 53.1}, {"member": "n = 1 in 16 formula units, Ti₁₅ZrO₃₂", "r²SCAN+rVV10": 62.5, "PBEsol": 69.1, "LDA": 56.1}, {"member": "n = 1 in 8 formula units, Ti₇ZrO₁₆", "r²SCAN+rVV10": 72.0, "PBEsol": 79.9, "LDA": 61.3}, {"member": "n = 2 in 8 formula units, Ti₆Zr₂O₁₆", "note": "The field switches it in PBEsol. Its own record lists a doubt.", "r²SCAN+rVV10": 92.2, "PBEsol": 105.0, "LDA": 74.1}, {"member": "n = 3 in 8 formula units, Ti₅Zr₃O₁₆", "note": "The field switches it in r²SCAN+rVV10 and PBEsol. Its own record lists a doubt.", "r²SCAN+rVV10": 77.7, "PBEsol": 81.8, "LDA": 63.3}, {"member": "n = 4 in 8 formula units, Ti₄Zr₄O₁₆", "note": "As the cell repeats, its added Zr atoms form endless sheets of sites under 4 Å apart. The field switches it in r²SCAN+rVV10 and PBEsol. Its own record lists a doubt.", "r²SCAN+rVV10": 86.6, "PBEsol": 89.7, "LDA": 65.9}, {"member": "n = 5 in 8 formula units, Ti₃Zr₅O₁₆", "r²SCAN+rVV10": 27.3, "PBEsol": 28.5, "LDA": 25.4}, {"member": "n = 6 in 8 formula units, Ti₂Zr₆O₁₆", "r²SCAN+rVV10": 26.4, "PBEsol": 27.8, "LDA": 23.8}], "agreement": {"margin": 2.2, "all methods": {"on_each_member's_sign": {"agree": 8, "disagree": 0}, "on_each_pair's_order": {"agree": 26, "disagree": 0, "too_close_to_tell": 2}}, "PBEsol against r²SCAN+rVV10": {"on_each_member's_sign": {"agree": 8, "disagree": 0}, "on_each_pair's_order": {"agree": 26, "disagree": 0, "too_close_to_tell": 2}, "mean_difference": 5.3, "mean_absolute_difference_as_percent_of_the_mean_size": 8.4, "mean_absolute_difference_in_changes_between_members_as_percent_of_their_mean_size": 15.1}, "LDA against r²SCAN+rVV10": {"on_each_member's_sign": {"agree": 8, "disagree": 0}, "on_each_pair's_order": {"agree": 26, "disagree": 0, "too_close_to_tell": 2}, "mean_difference": -9.88, "mean_absolute_difference_as_percent_of_the_mean_size": 15.7, "mean_absolute_difference_in_changes_between_members_as_percent_of_their_mean_size": 29.5}}}, {"quantity": "the gap, in eV", "methods_and_checks": [{"for": ["n = 0"], "about": "DFT in VASP at 0 K, in small ordered cells, from structures that the learned potential PET-MAD proposed. Each functional has its own relaxations, but for the hybrids and any G₀W₀, which are on the r²SCAN+rVV10 structures. Of the checks against measurements that bear on such cells, HSE06 passed 1 and missed none, as the members' records say."}, {"for": ["n = 1 in 16 formula units, Ti₁₅ZrO₃₂", "n = 1 in 8 formula units, Ti₇ZrO₁₆", "n = 2 in 8 formula units, Ti₆Zr₂O₁₆", "n = 3 in 8 formula units, Ti₅Zr₃O₁₆", "n = 4 in 8 formula units, Ti₄Zr₄O₁₆", "n = 5 in 8 formula units, Ti₃Zr₅O₁₆", "n = 6 in 8 formula units, Ti₂Zr₆O₁₆"], "about": "DFT in VASP at 0 K, in small ordered cells, from structures that the learned potential PET-MAD proposed. Each functional has its own relaxations, but for the hybrids and any G₀W₀, which are on the r²SCAN+rVV10 structures. Of the checks against measurements that bear on such cells, HSE06 passed 1 and missed none, as the members' records say. A doped cell is one arrangement in one shape of cell, either of which can decide the sign of a change."}], "members": [{"member": "n = 0", "r²SCAN+rVV10": 2.55, "PBEsol": 2.14, "LDA": 2.11, "HSE06": 3.69, "dielectric-dependent hybrid": 3.5, "G₀W₀": 3.91}, {"member": "n = 1 in 16 formula units, Ti₁₅ZrO₃₂", "r²SCAN+rVV10": 2.55, "PBEsol": 2.15, "LDA": 2.12, "HSE06": 3.7, "dielectric-dependent hybrid": 3.54}, {"member": "n = 1 in 8 formula units, Ti₇ZrO₁₆", "r²SCAN+rVV10": 2.54, "PBEsol": 2.15, "LDA": 2.12, "HSE06": 3.68, "dielectric-dependent hybrid": 3.56}, {"member": "n = 2 in 8 formula units, Ti₆Zr₂O₁₆", "note": "Its own record lists a doubt.", "r²SCAN+rVV10": 2.58, "PBEsol": 2.2, "LDA": 2.13, "HSE06": 3.73, "dielectric-dependent hybrid": 3.69}, {"member": "n = 3 in 8 formula units, Ti₅Zr₃O₁₆", "note": "Its own record lists a doubt.", "r²SCAN+rVV10": 2.66, "PBEsol": 2.3, "LDA": 2.24, "HSE06": 3.82, "dielectric-dependent hybrid": 3.86}, {"member": "n = 4 in 8 formula units, Ti₄Zr₄O₁₆", "note": "As the cell repeats, its added Zr atoms form endless sheets of sites under 4 Å apart. Its own record lists a doubt.", "r²SCAN+rVV10": 2.73, "PBEsol": 2.37, "LDA": 2.29, "HSE06": 3.9, "dielectric-dependent hybrid": 4.03}, {"member": "n = 5 in 8 formula units, Ti₃Zr₅O₁₆", "r²SCAN+rVV10": 3.26, "PBEsol": 2.83, "LDA": 2.83, "HSE06": 4.44, "dielectric-dependent hybrid": 4.63}, {"member": "n = 6 in 8 formula units, Ti₂Zr₆O₁₆", "r²SCAN+rVV10": 3.27, "PBEsol": 2.84, "LDA": 2.88, "HSE06": 4.45, "dielectric-dependent hybrid": 4.74}], "agreement": {"margin": 0.02, "all methods": {"on_each_member's_sign": {"agree": 8, "disagree": 0}, "on_each_pair's_order": {"agree": 21, "disagree": 0, "too_close_to_tell": 7}}, "PBEsol against r²SCAN+rVV10": {"on_each_member's_sign": {"agree": 8, "disagree": 0}, "on_each_pair's_order": {"agree": 24, "disagree": 0, "too_close_to_tell": 4}, "mean_difference": -0.395, "mean_absolute_difference_as_percent_of_the_mean_size": 14.3, "mean_absolute_difference_in_changes_between_members_as_percent_of_their_mean_size": 10.1}, "LDA against r²SCAN+rVV10": {"on_each_member's_sign": {"agree": 8, "disagree": 0}, "on_each_pair's_order": {"agree": 21, "disagree": 0, "too_close_to_tell": 7}, "mean_difference": -0.427, "mean_absolute_difference_as_percent_of_the_mean_size": 15.4, "mean_absolute_difference_in_changes_between_members_as_percent_of_their_mean_size": 6.3}, "HSE06 against r²SCAN+rVV10": {"on_each_member's_sign": {"agree": 8, "disagree": 0}, "on_each_pair's_order": {"agree": 24, "disagree": 0, "too_close_to_tell": 4}, "mean_difference": 1.16, "mean_absolute_difference_as_percent_of_the_mean_size": 41.9, "mean_absolute_difference_in_changes_between_members_as_percent_of_their_mean_size": 5.9}, "dielectric-dependent hybrid against r²SCAN+rVV10": {"on_each_member's_sign": {"agree": 8, "disagree": 0}, "on_each_pair's_order": {"agree": 24, "disagree": 0, "too_close_to_tell": 4}, "mean_difference": 1.18, "mean_absolute_difference_as_percent_of_the_mean_size": 42.5, "mean_absolute_difference_in_changes_between_members_as_percent_of_their_mean_size": 69.7}}}]}